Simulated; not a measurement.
{"formula": "LiMn3(HSeO3)6(SeO3)2", "space_group": "R-3", "property": "relaxed structure and formation energy", "method": {"name": "r²SCAN+U (U = 1.7 eV on Mn)", "program": "dft", "known_error": "On oxides and halides with a U in our tests, it missed measured formation enthalpies by 0.03 eV per atom and volumes by 1% on average. Its competing phases and elements may have used any of our builds. Put on one zero, their energies agreed within 0.13 meV per atom in nine of ten, but about one magnetic run in fifty ended in another state."}, "notes": ["The hull is built from a list of measured and predicted phases of these elements, in the same method. Most of those were relaxed by a learned potential and then loosely by DFT, which in a few left the potential's cell as it was.", "The energies of the metals with a U, and of O₂, F₂ and Cl₂, each have a shift that is fitted to measured formation enthalpies.", "A label such as Se1 counts that element's sites, in the structure's order.", "The formation energy is relative to bcc Li, Mn's fitted energy, H₂ molecules, trigonal Se and O₂'s fitted energy.", "Our list of phases has no other structure of this formula, so none was compared.", "In our tests on oxides, the gap in r²SCAN with a U missed measured ones by 0.5 eV on average, and was about as often too wide as too narrow.", "r²SCAN+U can choose the wrong magnetic order, or give one to a crystal that really has none."], "caution": "Some of these results are doubtful; see the notes after them.", "structure": {"cell": {"a": 11.136, "c": 14.955}, "sites": [["Li", "3a", 0, 0, 0], ["Mn", "9e", 0.5, 0, 0], ["H", "18f", 0.0869, 0.2571, 0.9086], ["Se", "6c", 0, 0, 0.3294], ["Se", "18f", 0.0368, 0.2844, 0.1182], ["O", "18f", -0.0009, 0.2758, 0.2269], ["O", "18f", 0.0117, 0.745, 0.2546], ["O", "18f", 0.0537, 0.1528, 0.3849], ["O", "18f", 0.072, 0.8902, 0.9182]], "relaxed_in": "r²SCAN+U (U = 1.7 eV on Mn)", "before_relaxation": {"source": "a measured one from the Crystallography Open Database", "space_group": "R-3", "cell": {"a": 11.121, "c": 14.843}, "sites": [["Li", "3a", 0, 0, 0], ["Mn", "9e", 0.5, 0, 0], ["H", "18f", 0.0771, 0.2363, 0.919], ["Se", "6c", 0, 0, 0.3298], ["Se", "18f", 0.0382, 0.2859, 0.1185], ["O", "18f", 0.0008, 0.2774, 0.2277], ["O", "18f", 0.0124, 0.7442, 0.2547], ["O", "18f", 0.055, 0.1528, 0.3849], ["O", "18f", 0.0688, 0.8872, 0.9168]]}}, "values": {"formation_energy_eV_per_atom": -1.208, "energy_above_hull_meV_per_atom": 0, "band_gap_eV": 1.77, "gap_is_direct": true, "least_direct_gap_eV": 1.77, "density_g_per_cm3": 3.7, "volume_Å3_per_atom": 12.75, "magnetic_order": "ferromagnetic", "kind_of_order_is_decided_in_this_method": true, "net_moment_μB_per_formula_unit": 12.0, "dimensions_of_bonding": 3, "is_polar": false, "nearest_neighbours_Å": {"H–O": 1.0, "Se–O": 1.67, "Mn–O": 1.91, "Li–O": 2.15}, "neighbours": {"Li": "6 O at 2.15 Å [LiO₆ octahedron]", "Mn": "6 O (2 at 1.91, 2 at 1.92 and 2 at 2.29 Å) [MnO₆ octahedron, uneven bonds]", "H": "1 O at 1.00 Å, facing 1 O at 1.68 Å (O–H···O 177°)", "Se1 and Se2": "3 O at 1.67 to 1.79 Å [SeO₃ trigonal pyramid]", "O1": "1 Se at 1.67 Å and 1 Mn at 2.29 Å (Se–O–Mn 121°)", "O2 and O3": "1 Se at 1.71 Å and 1 Mn at 1.91 to 1.92 Å (Se–O–Mn 123 to 125°)", "O4": "1 H at 1.00 Å, 1 Se at 1.79 Å and 1 Li at 2.15 Å"}, "lowest_mixture_of_other_formulas": [{"formula": "Mn(SeO3)2", "space_group": "P2_1/c", "share_of_atoms": 0.321, "formation_energy_eV_per_atom": -1.211, "structure_is_from": "the Materials Project"}, {"formula": "MnSe2O5", "space_group": "Pbcn", "share_of_atoms": 0.286, "formation_energy_eV_per_atom": -1.236, "structure_is_from": "the Materials Project"}, {"formula": "Li(H2SeO3)(HSeO3)", "space_group": "Pc", "share_of_atoms": 0.286, "formation_energy_eV_per_atom": -1.173, "structure_is_from": "the Materials Project"}, {"formula": "H2O", "space_group": "Cmc2_1", "share_of_atoms": 0.107, "formation_energy_eV_per_atom": -1.094, "structure_is_from": "the Materials Project"}], "energy_above_that_mixture_meV_per_atom": -13}, "measured": ["Measured at an unlisted temperature: a = 11.121 Å and c = 14.843 Å (Johnston and Harrison, Acta Crystallographica C, 2007; COD 2015885). The relaxed volume is 1.0% larger. In the measured cell, the relaxed fractional coordinates put every atom but H within 0.04 Å of its measured place, and every H within 0.26 Å. A measured place of H is often rough, above all where it was found with X-rays, which hardly see H and put it too near the atom that it is bonded to.", "Measured: volume 12.62 Å³/atom (293 K, diffraction)."], "notes_on_the_results": {"notes": ["DFT reaches this structure both by itself and after a learned potential has taken the relaxation's first steps. No distortion of lower symmetry was looked for, except any that an order of spins or orbitals brings, so the crystal may be unstable against one.", "Through its 6 O, Li shares corners with 6 Se. Through its 6 O, Mn shares corners with 6 Se. Through its 3 O, Se1 shares corners with 3 Mn. Through its 3 O, Se2 shares corners with 1 Li and 2 Mn.", "The relaxed crystal is itself among the listed phases, one from the Materials Project, and the Materials Project or the COD lists a sample in its space group.", "Occupations of the d shells' natural orbitals, out of 1 for each spin, with U = 1.7 eV on Mn: Mn, majority 1.00, 0.99 × 2, 0.98, 0.45 and minority 0.25, 0.12, 0.08, 0.07, 0.06.", "The electrons with a U may settle in several states, and this is the lowest that a search found in this cell.", "The band gap is direct, at the zone-boundary point k = (0, 0, 1.5). Both edges of the gap belong to the majority spin. The conduction bands are as low at a point near k = (0, 0, 1.13), to within 0.01 eV. Here k is in the reciprocal axes of the conventional cell."]}, "run_times": {"relaxation_and_ground_state": ["The learned potential PET-OMat, first guess at the structure, which DFT may not use (42 atoms): 17 s on 4 vCPUs (AMD EPYC).", "r²SCAN+U single point, 16 runs (spin-polarised): from 10 s (42 atoms, 3×3×3 k-mesh, light settings) to 4.7 min (84 atoms, 64 k-points) on 16 vCPUs (AMD EPYC), summing to 12 min.", "r²SCAN+U search for the lowest filling of the orbitals, 3 runs (42 atoms, 9 k-points, spin-polarised, light settings): 30 to 37 s each on 4 vCPUs (AMD EPYC), summing to 1.7 min.", "r²SCAN+U relaxation, 2 runs (42 atoms, 3×3×3 k-mesh, spin-polarised): 30 s (7 steps) and 31 s (9 steps) on 16 vCPUs (AMD EPYC).", "r²SCAN+U single point with band energies, 3 runs (42 atoms, 128 k-points, spin-polarised): from 45 s (bands at 19 k-points) to 61 s (bands at 35 k-points) on 16 vCPUs (AMD EPYC), summing to 2.7 min.", "Together these used 4.3 vCPU-hours."]}}